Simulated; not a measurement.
{"formula": "ZnCrAs2O7", "space_group": "P2_1/c", "property": "altermagnetism and spin splitting", "method": {"name": "r²SCAN+U (U = 1 eV on Cr)", "program": "dft", "known_error": "Its classing of a given order agreed with a second analysis for all 137 antiferromagnets in our tests, and r²SCAN overstated the largest splitting by 40% in the one metal that we set against photoemission (Yang et al., arXiv:2405.12575)."}, "notes": ["These values belong to the calculated collinear order, which may well not be the real one, and another order would have others.", "The remaining notes are on the crystal's structure and ground state.", "In our tests on oxides, the gap in r²SCAN with a U missed measured ones by 0.5 eV on average, and was about as often too wide as too narrow.", "r²SCAN+U can choose the wrong magnetic order, or give one to a crystal that really has none."], "caution": "Some of these results are doubtful; see the notes after them.", "structure": {"cell": {"a": 7.229, "b": 8.554, "c": 9.603, "beta": 113.38}, "sites": [["Zn", "4e", 0.2326, 0.0648, 0.1108], ["Cr", "4e", 0.2884, 0.061, 0.6549], ["As", "4e", 0.0454, 0.7328, 0.7336], ["As", "4e", 0.463, 0.7313, 0.0321], ["O", "4e", 0.0118, 0.5897, 0.6064], ["O", "4e", 0.1463, 0.2442, 0.7085], ["O", "4e", 0.0995, 0.5964, 0.18], ["O", "4e", 0.239, 0.6593, 0.8953], ["O", "4e", 0.3714, 0.2431, 0.5511], ["O", "4e", 0.4336, 0.5982, 0.604], ["O", "4e", 0.4902, 0.0825, 0.3443]], "relaxed_in": "r²SCAN+U (U = 1 eV on Cr)", "starting_structure": "a calculated one from the Materials Project"}, "values": {"is_altermagnet": true, "largest_spin_moment_within_a_sphere_μB": 3.08, "wave_type": "d", "mean_splitting_in_the_top_1_eV_of_filled_states_eV": 0.003, "mean_splitting_in_the_bottom_1_eV_of_empty_states_eV": 0.029, "largest_splitting_in_those_filled_states_eV": 0.017, "is_clearly_below_other_sorts_of_order": false, "best_other_order_less_best_altermagnet_meV_per_magnetic_atom": -0.1}, "ground_state": {"method": "r²SCAN+U", "program": "dft", "energy_above_hull_meV_per_atom": 123, "magnetic_order": "antiferromagnetic", "kind_of_order_is_decided_in_this_method": false}, "notes_on_the_results": {"notes": ["In the calculated order, spins are parallel out to 4.18 Å, and opposed in 2/3 of the Cr–Cr pairs at 5.15 Å and in all at 5.79 Å. The real crystal's pattern can be another.", "It is an altermagnet, of d-wave type. No translation or inversion takes one spin's atoms to the other's, but a twofold screw rotation does. So the two spins' bands are split, with a sign that changes across two surfaces through Γ. Of the orders that were searched, the best that isn't an altermagnet lies within 1 meV per Cr of it, which is too close to rank. That compares the best order of each sort on the structure and k-points of the search's rougher runs, and so leaves out what each gains by relaxing. An order that alternates from cell to cell is no altermagnet. For each of the 7 distinct ways to double the cell, the one that is most like this order was also run, with no atom moved from this order's own relaxed structure. The lowest of those, which alternates across the (100) planes, lies within 1 meV per Cr of it, which is too close to rank. The energy that is given for the best other order counts the lowest of the doubled cells too.", "The splittings leave out spin–orbit coupling, and are between each band and the same band of the other spin at its k-point. A mean splitting is over a mesh of 251 k-points that is skewed to keep off the planes where symmetry allows no splitting. The largest splitting found in the top 1 eV of the filled states is 0.017 eV, between −0.56 and −0.55 eV from the valence top, at a point near k = (0.22, 0.25, −0.11). Bands are paired in order of energy, which understates a splitting where they cross. Here k is in the reciprocal axes of the conventional cell.", "The remaining notes are on the crystal's structure and ground state.", "The crystal's relaxation moved far from the starting structure.", "The magnetic order is undecided, since the lowest states are too close to rank with confidence.", "The gap depends on the order: in r²SCAN+U and on the same k-points, another state, with a net moment of 4.0 μB per formula unit, has a gap that is 0.06 eV narrower."]}, "run_times": {"this_property": ["r²SCAN+U single point with band energies (44 atoms, 72 k-points, bands at 125 k-points, spin-polarised): 2.5 min on 16 vCPUs (Intel Xeon).", "r²SCAN+U single point, 8 runs (spin-polarised): from 27 s (44 atoms, 48 k-points) to 3.3 min (88 atoms, 24 k-points) on 16 vCPUs, summing to 15 min.", "Together these used 4.6 vCPU-hours."]}}